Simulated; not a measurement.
{"formula": "GdNi2As2", "space_group": "I4/mmm", "property": "electric field gradients and quadrupole couplings", "method": {"name": "r²SCAN", "program": "our DFT code", "known_error": "In our tests on 74 crystals, none a known magnet or with a U, 83 quadrupole couplings lay typically 10% from the measured ones, but small ones can be far off, and in four salts with nearly degenerate d orbitals Fe's Mössbauer splittings were mostly 1.6 to 3 times too large."}, "notes": ["The gradients are for atoms at rest. Vzz is the tensor's principal value of largest size. A coupling is the size of eQVzz/h, for the isotope's tabulated quadrupole moment Q (Stone, IAEA, INDC(NDS)-0833, 2021).", "Spin–orbit coupling is left out, which can move the gradients at and beside Gd. In our tests it moved some heavy elements' by next to nothing, and Bi's in Bi₂Se₃ by over half.", "The gradient at Ni is less sure than the known error says. In our repeats of gradients over 0.3 × 10²¹ V/m² that passed our other checks, our DFT code's and VASP's sizes differed by over a quarter at 17 of 48 sites of Ni and 12 of 44 of Ir, against 4% of all others.", "The gradient at Gd is less sure than the known error says: in our tests on three metals, Gd's was 0.4 to 1.6 times the measured one.", "The gradients are those of the magnetic state, whose order, uneven filling of the orbitals or slight distortion can give a site a gradient or an asymmetry that the structure's symmetry forbids. Where it makes a site's atoms differ, the largest is given. An NQR line leaves out the hyperfine field of that order, which would split it.", "The remaining notes are on the crystal's structure and ground state.", "A real form can lie above another if it is made at high pressure or temperature. DFT can also misrank two forms, as r²SCAN puts rutile above anatase, and hcp Co above bcc.", "r²SCAN can choose the wrong magnetic order in a metal."], "caution": "Some of these results are doubtful; see the notes after them.", "structure": {"cell": {"a": 4.035, "c": 9.872}, "sites": [["Gd", "2a", 0, 0, 0], ["Ni", "4d", 0, 0.5, 0.25], ["As", "4e", 0, 0, 0.3694]], "relaxed_in": "r²SCAN", "starting_structure": "a calculated one from the Materials Project"}, "values": {"sites": {"Gd": {"Vzz_1e21_V_per_m2": -2.65, "asymmetry": 0.01, "isotope": "155Gd", "quadrupole_coupling_size_MHz": 81.5, "highest_NQR_line_MHz": 40.7}, "Ni": {"Vzz_1e21_V_per_m2": 1.47, "asymmetry": 0.02, "isotope": "61Ni", "quadrupole_coupling_size_MHz": 5.78, "highest_NQR_line_MHz": 2.89}, "As": {"Vzz_1e21_V_per_m2": 15.3, "asymmetry": 0.0, "Vzz_axis": "along c (towards a neighbouring As)", "isotope": "75As", "quadrupole_coupling_size_MHz": 115, "highest_NQR_line_MHz": 57.6}}}, "ground_state": {"method": "r²SCAN", "program": "our DFT code", "energy_above_hull_meV_per_atom": 44, "magnetic_order": "antiferromagnetic"}, "notes_on_the_results": {"notes": ["By Löwdin's projections, As's p orbital along the axis of Vzz holds 1.10 electrons, and the two across it 1.34 each on average. These counts move charge from anions to cations, so they compare only between sites with like neighbours, and to about 0.03 electron. In our tests such counts followed large changes of a gradient, but not always those of about 10%.", "At Gd and Ni, a coarser mesh of k-points may change the gradient by up to a quarter, or by 0.04 × 10²¹ V/m² where it is small.", "The remaining notes are on the crystal's structure and ground state.", "Another structure of this formula, one built by analogy with a form of SmNi₂As₂, in space group P4/nmm, lies 24 meV per atom below the crystal."]}, "run_times": {"this_property": ["Our DFT code, r²SCAN single point with electric field gradients, 2 runs (10 atoms, spin-polarised): 89 s (1,152 k-points) and 3.6 min (2,800 k-points) on 16 vCPUs (AMD EPYC).", "Our DFT code, r²SCAN single point (10 atoms, 576 k-points, spin-polarised): 56 s on 16 vCPUs (AMD EPYC).", "Together these used 97 vCPU-minutes."]}}